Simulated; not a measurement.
{"material": "amorphous Al₀.₈Sc₀.₂O₁.₅ on Si", "family": "amorphous insulators on silicon, germanium and other cubic channels", "design": {"channel": "Si", "host": "Al", "guest": "Sc", "share": 0.2, "nitrogen": 0}, "what": "one periodic stack of amorphous Al₀.₈Sc₀.₂O₁.₅ and Si(001), with two interfaces", "formula": "Al43Sc11O97Si88", "method": "A stack is periodic, with two abrupt interfaces on Si(001), and has no native oxide, interlayer, hydrogen or fixed charge. The insulator has just enough extra anions to take the electrons of the faces' cut bonds. The insulator was melted and quenched between the faces by the learned potential PET-MAD, with every mass set to 25 u, under restraints that keep the channel whole, its back bonds free of anions, the anions apart and the film unpolarised. Then r²SCAN relaxed it for up to about eight steps at one k-point, with the channel's inner planes held, and lined up the two sides by the potentials at their atoms. The insulator's edges are medians over 6 cells of the glass alone, which PET-MAD quenched and r²SCAN relaxed. They are from PBE0 with 1/ε∞ of exact exchange, in one snapshot of PET-MAD's zero-point and 300 K vibrations. The channel's edges are HSE06's at r²SCAN's lattice, with the valence edge raised as spin–orbit coupling raises r²SCAN's. The code is our DFT code, but for the channel's lattice and spin–orbit shift and the glass's ε∞, which are VASP's.", "check_against_measurements": {"summary": "This method failed its check, against internal photoemission from one group on 12 channels and photoemission from seven groups on silicon. Between channels, a change in the insulator's conduction edge over the channel's valence edge was 0.68 eV off (root mean square), where 0.5 was allowed and predicting no change gives 0.70. A change of insulator was 0.69 eV off for electrons, against 0.64, and 0.87 for holes, against 0.92. Without silica, both were about twice as far off as predicting no change. Against internal photoemission, the conduction edges of insulators other than silica lay 0.5 eV too low on silicon, on average, and 0.5 eV too high on germanium. Barriers for holes were 0.7 eV too high on average, and Al₂O₃'s and HfO₂'s on silicon 0.9 to 2.3 eV too high. Nine of the alloy channels weren't compared, SiGe among them. The channel's gap, which the barrier for electrons subtracts, is unchecked, as are the density, the permittivity and the bonds.", "properties": {}}, "caveats": ["The potential feels no long-range field, and it sets where the ions near the interface end up, and so the interface's dipole. Melting eight pairs again in r²SCAN moved their mean barriers by up to 0.7 eV, and the standard errors leave that out.", "A stack has a gap if r²SCAN gives it over 0.3 eV at its one k-point. The others are averaged in, and the mean is unsound if they are the majority.", "By our own rule, a cell is partly crystallised if its cations' strongest Bragg peak is over half a perfect crystal's. Glassy ones have 0.15 to 0.4 of it, and some lie between.", "The hybrid's gaps of these glasses can miss those of real films by about 2 eV either way. Silica's is 9.9 eV against a measured 8.9 (Afanas'ev and Stesmans, 2000)."], "why_null": "On silicon, melts by this potential put the conduction edges of Al₂O₃, AlN and ZrO₂ 0.9 to 1.7 eV below those from internal photoemission, so such melts' barriers are left null where the cations are mostly Al or mostly Zr.", "against_photoemission": "This very pair wasn't compared. In the check's Al₂O₃ on Si, the insulator's conduction edge over the channel's valence edge is 1.37 eV below the median of 4 series of measurements (whose values span 0.6 eV), and the barrier for holes is 1.87 eV above the median of 6 series of measurements (whose values span 1.0 eV). This design may miss by another amount.", "this_stack": {"electron_barrier_ev": null, "hole_barrier_ev": null, "r2scan_gap_at_one_k_point_ev": 0.269}, "mean_of_all_stacks": {"electron_barrier_ev": null, "hole_barrier_ev": null, "percent_with_a_gap": 70.0}, "partly_crystallised": false, "strongest_bragg_peak_of_the_cations": 0.201, "mean_atom_of_the_channel_faces": {"bonds_to_insulator_anions": 2.0, "bonds_to_insulator_cations": 0.062, "bonds_along_the_face": 0.125, "share_with_under_four_bonds": 0.0}, "largest_force_left_ev_angstrom": 0.101, "quench_ps": 13.8, "structure_from_learned_potential": {"lattice_angstrom": [[10.88, 0.0, 0.0], [0.0, 10.88, 0.0], [0.0, 0.0, 31.258]], "sites_fractional": [["Si", 0.9704, 0.9801, 0.4292], ["Si", 0.2997, 0.3077, 0.4288], ["Si", 0.9891, 0.4713, 0.4305], ["Si", 0.2607, 0.7955, 0.4377], ["Si", 0.5304, 0.0237, 0.4309], ["Si", 0.7639, 0.267, 0.4322], ["Si", 0.4618, 0.4688, 0.4328], ["Si", 0.7677, 0.7667, 0.447], ["Si", 0.1338, 0.3764, 0.3862], ["Si", 0.38, 0.1326, 0.3922], ["Si", 0.1232, 0.8819, 0.3886], ["Si", 0.3641, 0.632, 0.396], ["Si", 0.6236, 0.3832, 0.3916], ["Si", 0.8697, 0.1277, 0.3881], ["Si", 0.631, 0.8666, 0.3942], ["Si", 0.8736, 0.6276, 0.3961], ["Si", 0.0031, 0.2481, 0.3468], ["Si", 0.2533, 0.0073, 0.3482], ["Si", 0.9984, 0.7476, 0.3491], ["Si", 0.2537, 0.5092, 0.3468], ["Si", 0.5045, 0.2532, 0.3475], ["Si", 0.7468, 0.9955, 0.3477], ["Si", 0.4979, 0.7487, 0.3507], ["Si", 0.7518, 0.5066, 0.3492], ["Si", 0.125, 0.125, 0.3045], ["Si", 0.375, 0.375, 0.3045], ["Si", 0.125, 0.625, 0.3045], ["Si", 0.375, 0.875, 0.3045], ["Si", 0.625, 0.125, 0.3045], ["Si", 0.875, 0.375, 0.3045], ["Si", 0.625, 0.625, 0.3045], ["Si", 0.875, 0.875, 0.3045], ["Si", 0.0, 0.0, 0.261], ["Si", 0.25, 0.25, 0.261], ["Si", 0.0, 0.5, 0.261], ["Si", 0.25, 0.75, 0.261], ["Si", 0.5, 0.0, 0.261], ["Si", 0.75, 0.25, 0.261], ["Si", 0.5, 0.5, 0.261], ["Si", 0.75, 0.75, 0.261], ["Si", 0.125, 0.375, 0.2175], ["Si", 0.375, 0.125, 0.2175], ["Si", 0.125, 0.875, 0.2175], ["Si", 0.375, 0.625, 0.2175], ["Si", 0.625, 0.375, 0.2175], ["Si", 0.875, 0.125, 0.2175], ["Si", 0.625, 0.875, 0.2175], ["Si", 0.875, 0.625, 0.2175], ["Si", 0.0, 0.25, 0.174], ["Si", 0.25, 0.0, 0.174], ["Si", 0.0, 0.75, 0.174], ["Si", 0.25, 0.5, 0.174], ["Si", 0.5, 0.25, 0.174], ["Si", 0.75, 0.0, 0.174], ["Si", 0.5, 0.75, 0.174], ["Si", 0.75, 0.5, 0.174], ["Si", 0.125, 0.125, 0.1305], ["Si", 0.375, 0.375, 0.1305], ["Si", 0.125, 0.625, 0.1305], ["Si", 0.375, 0.875, 0.1305], ["Si", 0.625, 0.125, 0.1305], ["Si", 0.875, 0.375, 0.1305], ["Si", 0.625, 0.625, 0.1305], ["Si", 0.875, 0.875, 0.1305], ["Si", 0.0064, 0.0029, 0.0836], ["Si", 0.2505, 0.2515, 0.0818], ["Si", 0.001, 0.4962, 0.0828], ["Si", 0.2526, 0.744, 0.0874], ["Si", 0.4997, 0.0017, 0.0886], ["Si", 0.7569, 0.2515, 0.0825], ["Si", 0.5074, 0.489, 0.0875], ["Si", 0.7561, 0.7437, 0.0889], ["Si", 0.1313, 0.3826, 0.0339], ["Si", 0.3846, 0.1179, 0.0393], ["Si", 0.136, 0.8679, 0.0414], ["Si", 0.3792, 0.6106, 0.0472], ["Si", 0.6291, 0.38, 0.0371], ["Si", 0.8875, 0.1307, 0.0363], ["Si", 0.6368, 0.8804, 0.0507], ["Si", 0.867, 0.6205, 0.0402], ["Si", 0.0228, 0.2476, 0.9854], ["Si", 0.302, 0.9493, 0.9995], ["Si", 0.9758, 0.77, 0.0023], ["Si", 0.278, 0.5054, 0.9899], ["Si", 0.5427, 0.2131, 0.9985], ["Si", 0.7622, 0.9811, 0.001], ["Si", 0.5142, 0.7434, 0.0154], ["Si", 0.7083, 0.5439, 0.9898], ["Al", 0.4778, 0.3867, 0.7195], ["Al", 0.9842, 0.5329, 0.6667], ["O", 0.786, 0.3992, 0.7455], ["Al", 0.9892, 0.6667, 0.8017], ["O", 0.281, 0.358, 0.8093], ["O", 0.854, 0.7925, 0.5879], ["Sc", 0.0466, 0.2858, 0.601], ["O", 0.7, 0.8957, 0.679], ["Al", 0.4308, 0.7644, 0.5882], ["Al", 0.5282, 0.3029, 0.5819], ["Al", 0.3305, 0.2272, 0.843], ["O", 0.2795, 0.1962, 0.9], ["O", 0.5924, 0.8969, 0.5851], ["O", 0.0912, 0.0206, 0.882], ["O", 0.1913, 0.7691, 0.8957], ["O", 0.0218, 0.1062, 0.6279], ["O", 0.632, 0.1394, 0.4386], ["O", 0.5306, 0.0092, 0.4855], ["Al", 0.5682, 0.7054, 0.8536], ["Al", 0.8112, 0.4149, 0.5908], ["Sc", 0.6705, 0.1153, 0.9224], ["O", 0.1971, 0.1449, 0.6826], ["Sc", 0.2731, 0.4887, 0.6712], ["Al", 0.7332, 0.5413, 0.8866], ["O", 0.4715, 0.7944, 0.6441], ["O", 0.1328, 0.3737, 0.5492], ["Sc", 0.9042, 0.1644, 0.5223], ["Al", 0.9758, 0.8773, 0.7371], ["O", 0.3246, 0.3354, 0.7101], ["Al", 0.9779, 0.398, 0.8941], ["Al", 0.0619, 0.1468, 0.8453], ["Al", 0.1742, 0.757, 0.6399], ["O", 0.0751, 0.6519, 0.544], ["Al", 0.3885, 0.9417, 0.5002], ["Al", 0.8038, 0.2586, 0.8421], ["O", 0.7197, 0.944, 0.95], ["O", 0.8148, 0.1434, 0.7309], ["O", 0.8837, 0.367, 0.4343], ["Al", 0.3379, 0.7583, 0.794], ["O", 0.2906, 0.6341, 0.7642], ["O", 0.4776, 0.0299, 0.6764], ["Al", 0.1878, 0.0816, 0.9246], ["Al", 0.4288, 0.5284, 0.5311], ["O", 0.926, 0.1565, 0.8133], ["Sc", 0.6987, 0.701, 0.5638], ["Al", 0.9629, 0.1593, 0.7578], ["Al", 0.1554, 0.626, 0.7356], ["O", 0.1039, 0.4978, 0.7023], ["O", 0.4291, 0.0913, 0.8286], ["O", 0.0242, 0.6666, 0.6315], ["O", 0.2784, 0.9611, 0.9463], ["O", 0.0582, 0.5081, 0.473], ["O", 0.8338, 0.6419, 0.7868], ["O", 0.7402, 0.5038, 0.9415], ["Al", 0.133, 0.0232, 0.5945], ["O", 0.8326, 0.5615, 0.5665], ["O", 0.8781, 0.8798, 0.9991], ["O", 0.6472, 0.9873, 0.8765], ["Al", 0.7415, 0.993, 0.7232], ["O", 0.2279, 0.6767, 0.684], ["O", 0.0716, 0.5312, 0.7901], ["O", 0.6002, 0.5419, 0.8542], ["O", 0.7594, 0.0508, 0.5318], ["O", 0.4651, 0.507, 0.6812], ["O", 0.3477, 0.4051, 0.9603], ["Sc", 0.4434, 0.4764, 0.8215], ["Al", 0.6712, 0.8495, 0.9078], ["O", 0.8685, 0.6103, 0.6943], ["Sc", 0.2615, 0.2418, 0.5365], ["O", 0.075, 0.1235, 0.5458], ["O", 0.5138, 0.791, 0.9015], ["O", 0.6872, 0.2118, 0.8053], ["O", 0.4995, 0.5022, 0.4811], ["O", 0.8728, 0.8751, 0.4442], ["Al", 0.3075, 0.0138, 0.7989], ["O", 0.6594, 0.6661, 0.7344], ["O", 0.9984, 0.7882, 0.8365], ["O", 0.0181, 0.0427, 0.4735], ["O", 0.6871, 0.6725, 0.6324], ["O", 0.2483, 0.6202, 0.9554], ["O", 0.5865, 0.2618, 0.7076], ["Al", 0.7872, 0.5555, 0.7399], ["O", 0.207, 0.3614, 0.6325], ["O", 0.6591, 0.3771, 0.5973], ["O", 0.2801, 0.0585, 0.5046], ["O", 0.4114, 0.3752, 0.5524], ["O", 0.1147, 0.1392, 0.9688], ["O", 0.2572, 0.2966, 0.4773], ["Al", 0.3919, 0.3041, 0.9209], ["O", 0.2822, 0.5911, 0.5201], ["O", 0.3962, 0.8898, 0.7653], ["O", 0.2553, 0.1376, 0.5949], ["O", 0.7259, 0.733, 0.4942], ["Al", 0.5747, 0.9254, 0.6434], ["O", 0.4196, 0.6732, 0.8321], ["O", 0.0536, 0.5349, 0.893], ["O", 0.5243, 0.416, 0.7706], ["O", 0.8208, 0.8845, 0.7564], ["Al", 0.4504, 0.0049, 0.731], ["O", 0.6028, 0.0232, 0.7506], ["Sc", 0.5635, 0.6611, 0.677], ["O", 0.7969, 0.1908, 0.8914], ["O", 0.1881, 0.8112, 0.4835], ["O", 0.5145, 0.2252, 0.9455], ["Al", 0.0739, 0.0239, 0.6746], ["O", 0.2026, 0.1284, 0.8191], ["O", 0.4368, 0.3374, 0.8684], ["Al", 0.5559, 0.1711, 0.6623], ["Al", 0.2167, 0.7496, 0.5409], ["Al", 0.1109, 0.6493, 0.9233], ["Al", 0.23, 0.2185, 0.7321], ["O", 0.239, 0.8766, 0.8201], ["Al", 0.287, 0.2217, 0.6416], ["Al", 0.1222, 0.3827, 0.8031], ["O", 0.1642, 0.9198, 0.6412], ["Sc", 0.8354, 0.7713, 0.6527], ["Al", 0.1371, 0.514, 0.5213], ["O", 0.4107, 0.8342, 0.9881], ["O", 0.2714, 0.7152, 0.5971], ["Al", 0.7239, 0.7607, 0.7764], ["O", 0.3348, 0.1056, 0.7504], ["O", 0.3735, 0.8349, 0.5403], ["O", 0.9345, 0.4187, 0.631], ["O", 0.9772, 0.3234, 0.9438], ["O", 0.5131, 0.6387, 0.563], ["O", 0.6027, 0.6569, 0.984], ["Al", 0.9537, 0.6675, 0.5783], ["O", 0.3827, 0.8813, 0.446], ["O", 0.0885, 0.2702, 0.7582], ["Al", 0.1325, 0.9962, 0.5109], ["O", 0.7272, 0.711, 0.8855], ["O", 0.5656, 0.1685, 0.5491], ["O", 0.6229, 0.8175, 0.8139], ["O", 0.1321, 0.8982, 0.556], ["Sc", 0.3494, 0.7792, 0.9273], ["O", 0.7631, 0.2448, 0.4851], ["O", 0.0592, 0.3105, 0.8528], ["O", 0.8336, 0.418, 0.8637], ["O", 0.0067, 0.7218, 0.9553], ["Sc", 0.5993, 0.0308, 0.818], ["Al", 0.6441, 0.1327, 0.4986], ["Al", 0.7007, 0.2667, 0.7509], ["O", 0.6539, 0.088, 0.6287], ["Al", 0.6543, 0.0455, 0.5748], ["O", 0.6573, 0.1169, 0.9906], ["O", 0.4498, 0.2508, 0.6311], ["O", 0.8875, 0.2907, 0.565], ["Al", 0.1188, 0.8652, 0.8586], ["O", 0.9558, 0.8961, 0.6818], ["O", 0.0497, 0.7432, 0.7524], ["O", 0.044, 0.0289, 0.737]]}, "structure_after_r2scan": {"lattice_angstrom": [[10.88, 0.0, 0.0], [0.0, 10.88, 0.0], [0.0, 0.0, 31.258]], "sites_fractional": [["Si", 0.9624, 0.9789, 0.432], ["Si", 0.2975, 0.3097, 0.4315], ["Si", 0.9843, 0.4685, 0.4333], ["Si", 0.2525, 0.795, 0.4396], ["Si", 0.5243, 0.0237, 0.4337], ["Si", 0.759, 0.266, 0.4357], ["Si", 0.4574, 0.468, 0.4355], ["Si", 0.7624, 0.7642, 0.4488], ["Si", 0.1302, 0.3735, 0.3875], ["Si", 0.3739, 0.1326, 0.3932], ["Si", 0.1168, 0.8825, 0.3903], ["Si", 0.361, 0.631, 0.3976], ["Si", 0.619, 0.3822, 0.3934], ["Si", 0.8653, 0.1272, 0.3901], ["Si", 0.6259, 0.867, 0.3951], ["Si", 0.8703, 0.6265, 0.3965], ["Si", 0.9998, 0.2461, 0.3482], ["Si", 0.2501, 0.0048, 0.3493], ["Si", 0.9963, 0.7466, 0.3499], ["Si", 0.251, 0.5068, 0.3481], ["Si", 0.5024, 0.2513, 0.3487], ["Si", 0.745, 0.9943, 0.3489], ["Si", 0.4951, 0.7468, 0.3517], ["Si", 0.7489, 0.5034, 0.3504], ["Si", 0.125, 0.125, 0.3045], ["Si", 0.375, 0.375, 0.3045], ["Si", 0.125, 0.625, 0.3045], ["Si", 0.375, 0.875, 0.3045], ["Si", 0.625, 0.125, 0.3045], ["Si", 0.875, 0.375, 0.3045], ["Si", 0.625, 0.625, 0.3045], ["Si", 0.875, 0.875, 0.3045], ["Si", 0.0, 0.0, 0.261], ["Si", 0.25, 0.25, 0.261], ["Si", 0.0, 0.5, 0.261], ["Si", 0.25, 0.75, 0.261], ["Si", 0.5, 0.0, 0.261], ["Si", 0.75, 0.25, 0.261], ["Si", 0.5, 0.5, 0.261], ["Si", 0.75, 0.75, 0.261], ["Si", 0.125, 0.375, 0.2175], ["Si", 0.375, 0.125, 0.2175], ["Si", 0.125, 0.875, 0.2175], ["Si", 0.375, 0.625, 0.2175], ["Si", 0.625, 0.375, 0.2175], ["Si", 0.875, 0.125, 0.2175], ["Si", 0.625, 0.875, 0.2175], ["Si", 0.875, 0.625, 0.2175], ["Si", 0.0, 0.25, 0.174], ["Si", 0.25, 0.0, 0.174], ["Si", 0.0, 0.75, 0.174], ["Si", 0.25, 0.5, 0.174], ["Si", 0.5, 0.25, 0.174], ["Si", 0.75, 0.0, 0.174], ["Si", 0.5, 0.75, 0.174], ["Si", 0.75, 0.5, 0.174], ["Si", 0.125, 0.125, 0.1305], ["Si", 0.375, 0.375, 0.1305], ["Si", 0.125, 0.625, 0.1305], ["Si", 0.375, 0.875, 0.1305], ["Si", 0.625, 0.125, 0.1305], ["Si", 0.875, 0.375, 0.1305], ["Si", 0.625, 0.625, 0.1305], ["Si", 0.875, 0.875, 0.1305], ["Si", 0.0057, 0.0025, 0.0846], ["Si", 0.2497, 0.2517, 0.0827], ["Si", 0.0001, 0.4966, 0.0838], ["Si", 0.2516, 0.7441, 0.0883], ["Si", 0.4988, 0.0023, 0.0894], ["Si", 0.7557, 0.2516, 0.0836], ["Si", 0.5069, 0.489, 0.0884], ["Si", 0.7554, 0.7434, 0.0897], ["Si", 0.1282, 0.3816, 0.0355], ["Si", 0.3812, 0.1175, 0.0403], ["Si", 0.1329, 0.8662, 0.0428], ["Si", 0.3758, 0.6089, 0.049], ["Si", 0.6271, 0.3787, 0.0382], ["Si", 0.8838, 0.1292, 0.0383], ["Si", 0.634, 0.8795, 0.0523], ["Si", 0.8645, 0.6187, 0.0415], ["Si", 0.0176, 0.2437, 0.9896], ["Si", 0.2981, 0.9476, 0.0022], ["Si", 0.9719, 0.7693, 0.0045], ["Si", 0.2738, 0.503, 0.9932], ["Si", 0.5404, 0.2112, 0.0006], ["Si", 0.7589, 0.9796, 0.0033], ["Si", 0.5111, 0.7419, 0.0183], ["Si", 0.7058, 0.5425, 0.9926], ["Al", 0.4576, 0.3853, 0.7221], ["Al", 0.9719, 0.5317, 0.6696], ["O", 0.7667, 0.4033, 0.7529], ["Al", 0.9766, 0.6631, 0.8054], ["O", 0.268, 0.3569, 0.8149], ["O", 0.8441, 0.7879, 0.59], ["Sc", 0.0349, 0.2821, 0.6041], ["O", 0.6881, 0.8917, 0.682], ["Al", 0.425, 0.7674, 0.5906], ["Al", 0.5169, 0.3019, 0.5858], ["Al", 0.3187, 0.2238, 0.8471], ["O", 0.2729, 0.1928, 0.9045], ["O", 0.5742, 0.8959, 0.5889], ["O", 0.0799, 0.0167, 0.8862], ["O", 0.1842, 0.7657, 0.8994], ["O", 0.0146, 0.1043, 0.6313], ["O", 0.6247, 0.1392, 0.4422], ["O", 0.521, 0.0083, 0.4882], ["Al", 0.5578, 0.7007, 0.8569], ["Al", 0.8008, 0.4098, 0.5943], ["Sc", 0.668, 0.1122, 0.9245], ["O", 0.1902, 0.1405, 0.6856], ["Sc", 0.2577, 0.4864, 0.6742], ["Al", 0.7245, 0.5373, 0.889], ["O", 0.4603, 0.7928, 0.6478], ["O", 0.1239, 0.3703, 0.5525], ["Sc", 0.8935, 0.1576, 0.5258], ["Al", 0.9654, 0.8752, 0.7403], ["O", 0.305, 0.3394, 0.7165], ["Al", 0.9672, 0.3913, 0.8983], ["Al", 0.0488, 0.1407, 0.8483], ["Al", 0.166, 0.7553, 0.6423], ["O", 0.0679, 0.6482, 0.5472], ["Al", 0.378, 0.9398, 0.5019], ["Al", 0.799, 0.2535, 0.8447], ["O", 0.715, 0.9401, 0.9524], ["O", 0.8176, 0.1269, 0.7298], ["O", 0.878, 0.3662, 0.4388], ["Al", 0.3256, 0.7553, 0.7981], ["O", 0.2763, 0.6304, 0.7691], ["O", 0.4672, 0.0292, 0.6807], ["Al", 0.1785, 0.0785, 0.928], ["Al", 0.4208, 0.5264, 0.5339], ["O", 0.9142, 0.1495, 0.8156], ["Sc", 0.6908, 0.6943, 0.5658], ["Al", 0.951, 0.152, 0.7593], ["Al", 0.145, 0.6285, 0.7378], ["O", 0.0905, 0.4994, 0.706], ["O", 0.4185, 0.0886, 0.8327], ["O", 0.0152, 0.6629, 0.6342], ["O", 0.2721, 0.9586, 0.9493], ["O", 0.0536, 0.5059, 0.4757], ["O", 0.8204, 0.6424, 0.7905], ["O", 0.7355, 0.5018, 0.9442], ["Al", 0.1234, 0.0201, 0.5973], ["O", 0.8243, 0.5564, 0.5698], ["O", 0.8786, 0.8828, 0.0014], ["O", 0.6403, 0.9848, 0.8792], ["Al", 0.7328, 0.9916, 0.7257], ["O", 0.2171, 0.6778, 0.6874], ["O", 0.0547, 0.5251, 0.796], ["O", 0.5878, 0.5367, 0.8578], ["O", 0.7451, 0.0483, 0.5359], ["O", 0.4488, 0.5079, 0.6858], ["O", 0.3451, 0.4012, 0.9647], ["Sc", 0.4268, 0.4745, 0.8263], ["Al", 0.6644, 0.8465, 0.9098], ["O", 0.8565, 0.6091, 0.6973], ["Sc", 0.253, 0.2393, 0.5388], ["O", 0.0646, 0.1192, 0.5494], ["O", 0.5066, 0.7885, 0.905], ["O", 0.6721, 0.214, 0.8113], ["O", 0.4935, 0.4969, 0.4845], ["O", 0.8662, 0.8734, 0.4479], ["Al", 0.2959, 0.011, 0.8025], ["O", 0.6458, 0.664, 0.7377], ["O", 0.9885, 0.7798, 0.8422], ["O", 0.0081, 0.0402, 0.477], ["O", 0.6775, 0.6704, 0.6347], ["O", 0.242, 0.617, 0.9588], ["O", 0.5687, 0.2626, 0.7129], ["Al", 0.7764, 0.5573, 0.7432], ["O", 0.1943, 0.3557, 0.6368], ["O", 0.6486, 0.3741, 0.602], ["O", 0.2698, 0.0568, 0.5073], ["O", 0.4007, 0.3761, 0.5572], ["O", 0.1101, 0.1348, 0.9734], ["O", 0.2552, 0.2996, 0.4803], ["Al", 0.3859, 0.3005, 0.9245], ["O", 0.2747, 0.5893, 0.5232], ["O", 0.385, 0.8869, 0.7697], ["O", 0.2479, 0.1329, 0.5972], ["O", 0.7193, 0.7274, 0.4958], ["Al", 0.5618, 0.9252, 0.6472], ["O", 0.4064, 0.6687, 0.8369], ["O", 0.0476, 0.5253, 0.8988], ["O", 0.5144, 0.4018, 0.7744], ["O", 0.8099, 0.8807, 0.7596], ["Al", 0.44, 0.0019, 0.735], ["O", 0.593, 0.0166, 0.7544], ["Sc", 0.5535, 0.6598, 0.6791], ["O", 0.7975, 0.1851, 0.8943], ["O", 0.181, 0.8112, 0.4862], ["O", 0.5118, 0.2234, 0.9479], ["Al", 0.0641, 0.0199, 0.678], ["O", 0.1925, 0.1247, 0.824], ["O", 0.4261, 0.3367, 0.8719], ["Al", 0.5463, 0.1709, 0.6669], ["Al", 0.2095, 0.7474, 0.5434], ["Al", 0.1046, 0.6448, 0.9262], ["Al", 0.2169, 0.2133, 0.7353], ["O", 0.2287, 0.8738, 0.8245], ["Al", 0.2762, 0.2161, 0.6438], ["Al", 0.1085, 0.3781, 0.8065], ["O", 0.1547, 0.9173, 0.6441], ["Sc", 0.825, 0.771, 0.655], ["Al", 0.1307, 0.5107, 0.5242], ["O", 0.4065, 0.8333, 0.9913], ["O", 0.2647, 0.7151, 0.6], ["Al", 0.7111, 0.7606, 0.779], ["O", 0.3249, 0.1039, 0.7546], ["O", 0.3647, 0.8337, 0.5424], ["O", 0.9227, 0.4154, 0.6347], ["O", 0.9675, 0.3176, 0.9484], ["O", 0.5045, 0.6372, 0.5662], ["O", 0.6013, 0.6561, 0.9874], ["Al", 0.9452, 0.6638, 0.5808], ["O", 0.3748, 0.8803, 0.4481], ["O", 0.0772, 0.2645, 0.7621], ["Al", 0.1231, 0.9915, 0.5135], ["O", 0.7172, 0.7062, 0.8881], ["O", 0.5521, 0.169, 0.5521], ["O", 0.6095, 0.8131, 0.8174], ["O", 0.1223, 0.8949, 0.559], ["Sc", 0.3419, 0.7777, 0.9302], ["O", 0.7557, 0.243, 0.4887], ["O", 0.0456, 0.3033, 0.8567], ["O", 0.8235, 0.4134, 0.8673], ["O", 0.001, 0.7192, 0.9578], ["Sc", 0.5879, 0.0263, 0.8208], ["Al", 0.6343, 0.1324, 0.5017], ["Al", 0.6496, 0.303, 0.7638], ["O", 0.6396, 0.0863, 0.6319], ["Al", 0.6371, 0.0439, 0.5779], ["O", 0.6553, 0.1153, 0.9932], ["O", 0.4387, 0.2502, 0.6356], ["O", 0.8758, 0.2842, 0.5689], ["Al", 0.1081, 0.8608, 0.8626], ["O", 0.9473, 0.8914, 0.6851], ["O", 0.0383, 0.7409, 0.757], ["O", 0.0426, 0.0219, 0.7412]]}, "definitions": "The barrier for holes is the channel's valence edge less the insulator's, and that for electrons is the insulator's conduction edge less the channel's. By our own rule, the glass's valence edge passes over one filled level for every 20 anions, which in oxides usually puts it 0.2 to 0.7 eV under the highest, and with nitrogen can put it further. Its conduction edge passes over up to as many empty levels that are spread over fewer than ten atoms.", "run_times": ["r²SCAN and HSE06 on the channel's crystal in our DFT code (8 atoms): 26 s on 16 vCPUs (Intel Xeon).", "melt, quench and vibrations of the glass with PET-MAD, 6 runs (125 atoms): 2,991 to 3,122 s each on 4 vCPUs (AMD EPYC).", "r²SCAN relaxation of the glass in our DFT code, 6 runs (125 atoms): 108 to 453 s each on 16 vCPUs (AMD EPYC, Intel Xeon).", "levels of the glass in our DFT code, once with HSE06 and twice with dielectric-dependent PBE0, 6 runs (125 atoms): 178 to 411 s each on 16 vCPUs (AMD EPYC, Intel Xeon).", "melt and quench of the insulator on the channel with PET-MAD, 10 runs (239 atoms): 717 to 1,702 s each on 16 vCPUs (AMD EPYC, Intel Xeon).", "r²SCAN relaxation of the stack in our DFT code, 10 runs (239 atoms): 84 to 272 s each on 16 vCPUs (AMD EPYC, Intel Xeon)."]}